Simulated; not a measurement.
{"formula": "Y6PtAs2Te3", "space_group": "C2/m", "property": "orbital make-up of the electronic states", "method": {"name": "r²SCAN+rVV10, with Löwdin's projections of the states", "program": "our DFT code", "known_error": "In our tests on 61 crystals, our DFT code and VASP agreed within 0.05 eV on a centre and 1 point on a share nine times in ten, but another choice of orbitals often changes a share by 10 to 60% of itself, and typically moves a centre by 0.1 eV, or by 0.3 for an early metal's d and 0.7 for a metal's p."}, "notes": ["Our DFT code projects the states on free atoms' orbitals, made orthogonal by Löwdin's method, and our own script averages over energy, so counts and shares are approximate.", "A shell's centre is the mean energy of the middle 80% of its filled states, over all its element's atoms, and its marks are the means around their 10% and 90% points. Its count includes its share of the bonds, so a formally empty shell has one too.", "Energies are from the Fermi level, and states are counted down to −12 eV, or −17 for Y 4d, As 4s, As 4p, Te 5s and Te 5p. A shell may have gaps between its marks, so its centre is a mean and needn't be a level. Weight in a distant band can pull a mark far out, and the centre too.", "Densities of states are of both spins, and are converged to about 5%, except beside narrow peaks and in dips. Those at the Fermi level are averaged over about 0.1 eV, so beside a steep edge they take in its tail.", "The rest of the states lies in shells that aren't named, such as most elements' outer s, or in no orbital, as between the atoms. Most metals' empty p shells aren't projected on, so their neighbours' counts and shares take in part of that weight.", "The d shell of Y is wide enough to take in part of the neighbours' states, so its weight in the filled states and at the Fermi level can be too high.", "These states are calculated without spin–orbit coupling, which would split Pt 5d and Te 5p."], "values": {"filled_shells": {"Y 4d": {"electrons_per_atom": 2.0, "centre_eV": null, "lower_mark_eV": null, "upper_mark_eV": -0.3}, "Pt 5d": {"electrons_per_atom": 9.0, "centre_eV": -3.7, "lower_mark_eV": -4.2, "upper_mark_eV": -3.0}, "As 4s": {"electrons_per_atom": 1.5, "centre_eV": -11.22, "lower_mark_eV": -11.4, "upper_mark_eV": -10.8}, "As 4p": {"electrons_per_atom": 4.0, "centre_eV": -3.12, "lower_mark_eV": -4.5, "upper_mark_eV": -2.3}, "Te 5s": {"electrons_per_atom": 1.6, "centre_eV": -12.28, "lower_mark_eV": -12.7, "upper_mark_eV": -11.5}, "Te 5p": {"electrons_per_atom": 4.6, "centre_eV": -3.89, "lower_mark_eV": -5.2, "upper_mark_eV": -2.5}}, "states_at_the_fermi_level_per_eV_per_atom": 0.44, "mean_states_per_eV_per_atom_in_ranges_from_the_fermi_level": {"−1.5 to 0 eV": 0.22, "−0.3 to 0 eV": 0.44, "0 to 0.3 eV": 0.5, "0 to 1.5 eV": 0.47}, "shares_at_the_fermi_level_percent": {"Y 4d": 75, "Te 5p": 5, "As 4p": 3, "Pt 5d": 2, "the rest": 15}, "states_at_the_fermi_level_per_eV_per_atom_of_its_element": {"Y 4d": 0.66, "Pt 5d": 0.09, "As 4s": 0.003, "As 4p": 0.067, "Te 5s": 0.006, "Te 5p": 0.09}}, "structure": {"cell": {"a": 18.627, "b": 4.159, "c": 8.574, "beta": 104.25}, "sites": [["Y", "4i", 0.1593, 0, 0.0985], ["Y", "4i", 0.1726, 0, 0.5652], ["Y", "4i", 0.4941, 0, 0.7778], ["Pt", "2a", 0, 0, 0], ["As", "4i", 0.332, 0, 0.6642], ["Te", "2c", 0, 0, 0.5], ["Te", "4i", 0.331, 0, 0.1689]], "relaxed_in": "r²SCAN+rVV10", "starting_structure": "a calculated one from the Alexandria database"}, "ground_state": {"method": "r²SCAN+rVV10", "program": "our DFT code", "energy_above_hull_meV_per_atom": 39, "magnetic_order": "none"}, "notes_on_the_results": {"notes": ["Part of Y 4d lies far down, among the s bands, which pull its lower mark down to −8.1 eV, and can pull its centre too, which comes out at −3.05 eV, so neither is given as a value.", "Within 1.5 eV of the Fermi level the density of states, per eV and atom and averaged over about 0.1 eV, is highest (0.63) at −0.35 eV. Unaveraged, it is under 0.002, as in a gap or a very light band, from about −1.53 to −0.88 eV."]}, "run_times": {"this_property": ["Our DFT code, r²SCAN+rVV10 single point with density of states (12 atoms, 405 k-points, 2,048-point k-mesh for the density of states): 1.8 min on 16 vCPUs (AMD EPYC)."]}}